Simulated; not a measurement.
{"formula": "Ni6GaAs", "space_group": "P4/mmm", "property": "magnetic moments under pressure", "method": {"name": "r²SCAN, from cells of slightly less and more volume with the shape and atoms relaxed, at 0 K", "program": "dft", "known_error": "In our tests of r²SCAN on three strongly magnetic metals, the net moment's fall with pressure was within 12% of the measured one in two of them, but three times too small in YFe₂, and in 29 crystals whose d ln m/d ln V was 1 or more, another meta-GGA found no magnetic order in half, and typically differed by a factor of two in the rest."}, "caution": "The crystal's structure or ground state is in some doubt; see the notes after the results.", "structure": {"cell": {"a": 3.534, "c": 7.096}, "sites": [["Ni", "1a", 0, 0, 0], ["Ni", "1b", 0, 0, 0.5], ["Ni", "4i", 0, 0.5, 0.2516], ["Ga", "1c", 0.5, 0.5, 0], ["As", "1d", 0.5, 0.5, 0.5]], "relaxed_in": "r²SCAN", "starting_structure": "a calculated one, made by putting other elements into a structure from the Materials Project or the Crystallography Open Database and relaxing it with the learned potential PET-OMat"}, "values": {"log_moment_slope_with_log_volume": 4.05, "hydrostatic_bulk_modulus_GPa": 207}, "ground_state": {"method": "r²SCAN", "program": "dft", "energy_above_hull_meV_per_atom": 25, "magnetic_order": "ferromagnetic", "kind_of_order_is_decided_in_this_method": false}, "notes_on_the_results": {"notes": ["With 2% less and more volume (steps of 0.02 in ln V), and the shape and atoms relaxed, in the same magnetic order, the pressure changes by +4.34 and −3.94 GPa, which is a bulk modulus of 207 GPa. Each 1% of volume changes a by 0.33% and c by 0.34%.", "The integral of the spin density's size, which is 0.09 μB per atom, changes by −7.85% when squeezed and by +8.34% when stretched, so d ln m/d ln V is 4.05. The net moment changes by −0.034 and +0.036 μB per formula unit.", "The remaining notes are on the crystal's structure and ground state.", "The magnetic order is undecided, since the lowest states are too close to rank with confidence. DFT often gives a metal weak moments that the real one lacks, so this one's may not be real."]}, "run_times": {"this_property": ["r²SCAN relaxation in a fixed cell, 7 runs (8 atoms, 968 k-points, spin-polarised): from 8 s (1 step) to 36 s (3 steps) on 16 vCPUs, summing to 2.4 min."]}}